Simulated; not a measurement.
{"formula": "Mn3Pd12Pt", "space_group": "P4/mmm", "property": "orbital make-up of the electronic states", "method": {"name": "r²SCAN, with Löwdin's projections of the states", "program": "our DFT code", "known_error": "In our tests on 61 crystals, our DFT code and VASP agreed within 0.05 eV on a centre and 1 point on a share nine times in ten, but another choice of orbitals often changes a share by 10 to 60% of itself, and typically moves a centre by 0.1 eV, or by 0.3 for an early metal's d and 0.7 for a metal's p."}, "notes": ["Our DFT code projects the states on free atoms' orbitals, made orthogonal by Löwdin's method, and our own script averages over energy, so counts and shares are approximate.", "A shell's centre is the mean energy of the middle 80% of its filled states, over all its element's atoms, and its marks are the means around their 10% and 90% points. Its count includes its share of the bonds, so a formally empty shell has one too.", "Energies are from the Fermi level, and states are counted down to −12 eV. A shell may have gaps between its marks, so its centre is a mean and needn't be a level. Weight in a distant band can pull a mark far out, and the centre too.", "Densities of states are of both spins, and are converged to about 5%, except beside narrow peaks and in dips. Those at the Fermi level are averaged over about 0.1 eV, so beside a steep edge they take in its tail.", "The rest of the states lies in shells that aren't named, such as most elements' outer s, or in no orbital, as between the atoms. Most metals' empty p shells aren't projected on, so their neighbours' counts and shares take in part of that weight.", "These states are calculated without spin–orbit coupling, which would split Pt 5d.", "The remaining notes are on the crystal's structure and ground state.", "r²SCAN can give a metal moments that are too large, or that the real one lacks, and can choose the wrong order."], "structure": {"cell": {"a": 3.896, "c": 15.709}, "sites": [["Mn", "1a", 0, 0, 0], ["Mn", "2g", 0, 0, 0.2488], ["Pd", "1c", 0.5, 0.5, 0], ["Pd", "1d", 0.5, 0.5, 0.5], ["Pd", "2h", 0.5, 0.5, 0.2487], ["Pd", "4i", 0, 0.5, 0.1245], ["Pd", "4i", 0, 0.5, 0.3728], ["Pt", "1b", 0, 0, 0.5]], "relaxed_in": "r²SCAN", "starting_structure": "a calculated one from the Alexandria database"}, "values": {"filled_shells": {"Mn 3d": {"electrons_per_atom": 5.4, "centre_eV": -2.86, "lower_mark_eV": -4.6, "upper_mark_eV": -1.0}, "Pd 4d": {"electrons_per_atom": 9.3, "centre_eV": -2.68, "lower_mark_eV": -4.7, "upper_mark_eV": -0.7}, "Pt 5d": {"electrons_per_atom": 9.0, "centre_eV": -2.71, "lower_mark_eV": -5.0, "upper_mark_eV": -0.4}}, "states_at_the_fermi_level_per_eV_per_atom": 0.87, "mean_states_per_eV_per_atom_in_ranges_from_the_fermi_level": {"−1.5 to 0 eV": 1.53, "−0.3 to 0 eV": 1.17, "0 to 0.3 eV": 0.66, "0 to 1.5 eV": 0.36}, "shares_at_the_fermi_level_percent": {"Pd 4d": 75, "Pt 5d": 10, "Mn 3d": 3, "the rest": 12}, "states_at_the_fermi_level_per_eV_per_atom_of_its_element": {"Mn 3d": 0.16, "Pd 4d": 0.87, "Pt 5d": 1.35}}, "ground_state": {"method": "r²SCAN", "program": "our DFT code", "energy_above_hull_meV_per_atom": 21, "magnetic_order": "ferromagnetic"}, "notes_on_the_results": {"notes": ["Within 1.5 eV of the Fermi level the density of states, per eV and atom and averaged over about 0.1 eV, is highest (2.00) at the lower end of that range. Within 1.5 eV of the Fermi level it is lowest (0.20) at +0.85 eV."]}, "run_times": {"this_property": ["Our DFT code, r²SCAN single point with density of states (16 atoms, 243 k-points, 1,445-point k-mesh for the density of states, spin-polarised): 70 s on 16 vCPUs (AMD EPYC)."]}}